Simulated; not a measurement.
{"formula": "Ti5MnSb2", "space_group": "I4/mcm", "property": "Mössbauer parameters", "of": {"nucleus": "121Sb"}, "method": {"name": "r²SCAN", "program": "dft", "known_error": "In our tests its isomer shifts missed 16 measured ones by 0.5 mm/s on average, and its quadrupole couplings missed 83 measured ones of various elements, three of them Sb's, by 10% in the median."}, "notes": ["The parameters are for atoms at rest. Velocities are for the γ ray of 37.13 keV. The coupling is eQVzz, for the ground level's tabulated quadrupole moment Q of −543 mb (Stone, IAEA, INDC(NDS)-0833, 2021).", "The hyperfine field rests on the calculated magnetic order, leaves out its orbital and dipolar parts, and isn't given as a value. At Sb in Pd₂MnSb it was 15% too large (Phys. Rev. C 13, OSTI 7362589).", "The isomer shift is against InSb, from the density at the nucleus by a straight line that is fitted to the measured shifts of 16 sites. In our tests that line put InSb itself at +0.47 mm/s, and not at zero. How well it ranks similar crystals hasn't been tested.", "Spin–orbit coupling is left out, which can move the gradients at and beside Sb. In our tests it moved some heavy elements' by next to nothing, and Bi's in Bi₂Se₃ by over half.", "The gradients are those of the magnetic state, whose order, uneven filling of the orbitals or slight distortion can give a site a gradient or an asymmetry that the structure's symmetry forbids.", "Where the asymmetry is near 1, the signs and Vzz's axis say little.", "The remaining notes are on the crystal's structure and ground state.", "r²SCAN can give a metal moments that are too large, or that the real one lacks, and can choose the wrong order."], "values": {"sites": {"Sb": {"isomer_shift_mm_per_s": 2.08, "quadrupole_coupling_mm_per_s": -5.9, "Vzz_1e21_V_per_m2": 13.5, "asymmetry": 0.93, "Vzz_axis": "along c", "contact_hyperfine_field_T": null}}}, "structure": {"cell": {"a": 10.463, "c": 5.168}, "sites": [["Ti", "4b", 0, 0.5, 0.25], ["Ti", "16k", 0.0724, 0.2061, 0], ["Mn", "4a", 0, 0, 0.25], ["Sb", "8h", 0.1632, 0.6632, 0]], "relaxed_in": "r²SCAN", "starting_structure": "a calculated one from the Materials Project"}, "ground_state": {"method": "r²SCAN", "program": "dft", "energy_above_hull_meV_per_atom": 4, "magnetic_order": "ferromagnetic"}, "notes_on_the_results": {"notes": ["At Sb the calculation gives a contact hyperfine field of +1.5 T, counted as positive along the crystal's net spin moment.", "By Löwdin's projections, Sb's valence shell holds 1.54 s and 3.93 p electrons, of which the p orbital along the axis of Vzz holds 1.28 electrons, and the two across it 1.33 each on average. These counts move charge from anions to cations, so they compare only between sites with like neighbours, and to about 0.03 electron. In our tests an imbalance of under 0.2 electron followed the gradient poorly. In a few test crystals an s electron was worth about −19 mm/s of shift, and a p electron +1."]}, "run_times": {"this_property": ["r²SCAN single point with electric field gradients, 2 runs (16 atoms, spin-polarised): 43 s (648 k-points) and 59 s (320 k-points) on 16 vCPUs.", "r²SCAN single point (16 atoms, 320 k-points, spin-polarised): 93 s on 16 vCPUs (Intel Xeon).", "Together these used 52 vCPU-minutes."]}}